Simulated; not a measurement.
{"formula": "HfTiO4", "space_group": "P2_12_12", "property": "piezoelectric response", "method": {"name": "r²SCAN, from the Berry phases and stresses of strained cells, the Born charges and the vibrations at Γ, at 0 K", "program": "dft", "known_error": "In our tests of r²SCAN on three crystals like wurtzite, d₃₃ was 2 to 20% from the measured one, and a soft crystal's coefficients, or those whose electrons' and atoms' parts largely cancel, can be much further off."}, "notes": ["The coefficients are the independent ones of one domain, in Voigt's notation, with x along a and y in the plane of a and b. e is for a held strain, and d for a free crystal.", "The values leave out spin–orbit coupling.", "The remaining notes are on the crystal's structure and ground state.", "In a wide-gap oxide of Ti, V, Nb, Ta, Mo or W, the gap in r²SCAN is typically 0 to 15% below the measured edge of absorption, by our tests."], "values": {"largest_longitudinal_e_C_per_m2": 0.13, "largest_longitudinal_d_pC_per_N": 1.0, "largest_shear_d_pC_per_N": 5.1, "size_of_hydrostatic_d_pC_per_N": 0.0, "largest_longitudinal_g_mV_m_per_N": 2.0, "largest_thickness_coupling_k2_percent": 0.0, "largest_shear_thickness_coupling_k2_percent": 0.3, "largest_clamped_film_e31f_C_per_m2": 0.54, "largest_harvesting_figure_GPa": 1.1, "e_C_per_m2": {"e14": -0.44, "e25": -0.41, "e36": 0.49}, "d_pC_per_N": {"d14": -5.1, "d25": -4.4, "d36": 4.0}, "elastic_constants_GPa": {"C11": 319, "C12": 180, "C13": 186, "C22": 354, "C23": 133, "C33": 313, "C44": 86.4, "C55": 93.3, "C66": 122}}, "structure": {"cell": {"a": 4.707, "b": 5.083, "c": 5.635}, "sites": [["Hf", "2a", 0, 0, 0.0805], ["Ti", "2b", 0, 0.5, 0.4276], ["O", "4c", 0.2192, 0.3393, 0.147], ["O", "4c", 0.2358, 0.8246, 0.3748]], "relaxed_in": "r²SCAN", "starting_structure": "a calculated one from the Materials Project"}, "ground_state": {"method": "r²SCAN", "program": "dft", "energy_above_hull_meV_per_atom": 44, "magnetic_order": "none"}, "notes_on_the_results": {"notes": ["The longitudinal e is largest in size along (x, y, z) = (0.58, 0.58, 0.58), at −0.13 C/m². Of that, +0.08 comes from the electrons with the atoms held, and −0.21 from the atoms' shifts, to which the vibration at 139 cm⁻¹ (51% Ti and 45% Hf, by kinetic energy) gives −0.94.", "A plate's most nearly longitudinal thickness vibration has a coupling k² of under 0.1%, however the plate is cut. A shear thickness vibration's k² is up to 0.3%, with the normal along (x, y, z) = (0.71, 0.71, 0.00). Its motion is along (x, y, z) = (0.00, 0.00, 1.00), with an e of 0.42 C/m² in size and a stiffness at zero field of 89.9 GPa. The static permittivity along that normal is 80.8.", "In a film that its substrate holds in the plane, the transverse coefficient e₃₁,f, which is the charge on its faces for a stretch in the plane, is up to 0.54 C/m² in size, with the film's normal along (x, y, z) = (0.39, 0.39, 0.83). With that normal, e₃₁,f is +0.54 C/m² for a stretch along (x, y, z) = (0.60, 0.58, −0.55), against −0.35 for one across that. Of the +0.54, −0.12 comes from the electrons with the atoms held, and +0.66 from the atoms' shifts, to which the vibration at 139 cm⁻¹ (51% Ti and 45% Hf, by kinetic energy) gives +0.92. The harvesting figure e₃₁,f²/ε is up to 1.1 GPa, with the normal along c, where e₃₁,f is 0.49 C/m² in size and the film's relative permittivity is 25.5.", "In size, the largest longitudinal d is 1.0 pC/N, along (x, y, z) = (0.58, 0.58, 0.58). The largest voltage coefficient g of a plate with electrodes on its faces, which is d over the free crystal's permittivity, both along its normal, is 2.0 mV m/N, along (x, y, z) = (0.50, 0.50, 0.71). The largest shear coefficient of any cut is 5.1 pC/N in size, with the field along a, and the shear in the plane normal to the field. The crystal isn't polar, so an equal pressure on all sides gives no polarisation.", "The remaining notes are on the crystal's structure and ground state.", "Another structure of this formula, one from the Materials Project in space group P1, lies 15 meV per atom below the crystal."]}, "run_times": {"this_property": ["r²SCAN DFPT Γ-point phonons, permittivity and Born charges with their ground state (12 atoms, 72 k-points, further k-points of its own for the field's response): 53 s on 4 vCPUs (AMD EPYC 9R45).", "r²SCAN single point with Berry-phase polarisation, 7 runs (12 atoms, 150 k-points): 35 to 49 s each on 4 vCPUs (AMD EPYC), summing to 5.2 min.", "Together these used 25 vCPU-minutes."]}}